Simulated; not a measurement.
{"formula": "Sn3(PO4)F3", "space_group": "R3", "property": "spontaneous polarisation and its reversal", "method": {"name": "r²SCAN, by the Berry phase along a path from a relaxed non-polar structure, at 0 K", "program": "The DFT code, with our own scripts for that structure, the path, the branch and the barrier", "known_error": "The error of these figures isn't known, since our tests against measurement counted no such run."}, "notes": ["Of four far references that were found, DFT was given only the one that a learned potential, PET-OMat, chose after relaxing each itself. No value here is the potential's.", "References were sought only in the crystal's primitive cell. An antipolar order that needs a larger cell wasn't tried, and could lie far lower, even below the crystal.", "The search can miss a real ferroelectric, as in our tests it did NaNO₂, which reverses by turning its groups.", "Where a cation has a lone pair, as Pb, Bi and Sn can, r²SCAN can greatly overstate the polar distortion, as it did in PbTiO₃ and Sn₂P₂S₆.", "The values leave out spin–orbit coupling.", "The remaining notes are on the crystal's structure and ground state.", "The gap in r²SCAN is typically 20 to 30% too narrow, by our tests."], "caution": "Some of these results are doubtful; see the notes after them.", "structure": {"cell": {"a": 11.953, "c": 4.64}, "sites": [["Sn", "9b", 0.0962, 0.5488, 0], ["P", "3a", 0, 0, 0.8362], ["O", "3a", 0, 0, 0.5008], ["O", "9b", 0.0853, 0.9447, 0.9357], ["F", "9b", 0.1315, 0.3966, 0.055]], "relaxed_in": "r²SCAN", "starting_structure": "a measured one from the Crystallography Open Database"}, "values": {"spontaneous_polarisation_μC_per_cm2": null, "switching_barrier_upper_bound_meV_per_atom": null, "polar_well_depth_upper_bound_meV_per_atom": null, "ideal_switching_field_upper_bound_MV_per_cm": null}, "ground_state": {"method": "r²SCAN", "program": "dft", "energy_above_hull_meV_per_atom": 0, "magnetic_order": "none"}, "notes_on_the_results": {"notes": ["This run failed a check, so its figures are only in these notes, as calculated, and aren't given as values. The route that was found is so long and so high that it says little of the crystal's own polarisation.", "The polarisation came out as 25.9 μC/cm², along −c. The polarisation is the change from the reference, a non-polar structure halfway to the reversed crystal, on the one branch that the Berry phase follows over 10 points of a path from there to the crystal, which are interpolated and not relaxed. It is the charge that this route carries, and one that moves other atoms, or turns whole molecules, can give another size or the opposite sign.", "Relaxed with its symmetry held, the reference has space group R32, and came out 686 meV per atom above the crystal.", "With its own axes and origin, it has a = 11.309 Å and c = 4.761 Å, with Sn at 9d (0.519, 0, 0), P at 3a (0, 0, 0), O at 3b (0, 0, 0.5), O at 9d (0.1348, 0, 0) and F at 9e (0.2432, 0, 0.5).", "From the reference to the crystal, the crystal's sites move along the polarisation by Sn −0.52, P +0.24, O1 −0.52, O2 −0.22 and F 0.00 Å, measured from the mean of the F atoms. The largest shift in any direction is 1.14 Å, of Sn.", "Barrier to reversal: 686 meV per atom, since the reference is the top of the path. Another route could be easier.", "No switching field is given, since the polarisation, as interpolated over 8 even steps, grows only slowly along part of the path, or falls there.", "The path has a gap at every point that was calculated, and the reference's is 0.67 eV.", "The search found only far references, which take a large shear, or a shift of over 1.2 Å for some atom or 0.56 Å as a root mean square. A real crystal may well not switch by so long a route.", "A path with a barrier of over 300 meV per atom doesn't show that a field could reverse the crystal."]}, "run_times": {"this_property": ["The learned potential PET-OMat, screening of polarisation-switching paths (11 atoms, 4 paths): 28 s on 4 vCPUs (AMD EPYC).", "r²SCAN relaxation, 2 runs (11 atoms): 17 s (112 k-points, 5 steps) and 18 s (54 k-points, 8 steps) on 4 vCPUs (AMD EPYC).", "r²SCAN relaxation (11 atoms, 250 k-points, 2 steps): 8 s on 16 vCPUs (AMD EPYC).", "r²SCAN single point with band energies (11 atoms, 135 k-points, bands at 111 k-points): 13 s on 16 vCPUs (AMD EPYC).", "r²SCAN single point with band energies (11 atoms, 135 k-points, bands at 15 k-points): 13 s on 4 vCPUs (AMD EPYC).", "r²SCAN single point with Berry-phase polarisation, 10 runs (11 atoms, 7×7×7 k-mesh): 55 to 75 s each on 4 vCPUs (AMD EPYC), summing to 11 min.", "Together these used 54 vCPU-minutes."]}}